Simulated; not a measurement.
{"formula": "GeSe2", "space_group": "I-42d", "property": "a dopant's or impurity's charge states, levels and formation energy", "of": {"defect": "V on Ge's site"}, "series": ["Guests on Ge's site in GeSe2 (I-42d)", "V on Ge's site in different crystals"], "results": {"r²SCAN+rVV10": {"method": {"name": "r²SCAN+rVV10 supercell at one k-point, searched from several starting structures in PBEsol, corrected for its size, and set against HSE06's band edges, with the energies of the states that are stable or nearly so from a larger supercell of 96 atoms", "program": "VASP 6.6.1 for the supercells and the alignment of the band edges, and our DFT code for the host's permittivities, gap in HSE06 and competing phases, with our own scripts for the search, the relaxations and the size correction", "known_error": "As it's run here, against 45 measured levels of 3d metals on a site (19 in Si or Ge), this method was 0.21 eV off on average, or 17% of the gap (101% at worst), and mostly too high, where guessing mid-gap is 24% off. Any that it didn't find in the gap (8) count as at its edge. That missed our pass mark, since it often mistook the change from one guest to another. As it's run here, 30 levels of 3d metals were 0.19 eV from measured ones on average, or 22% of their mean depth, and mostly too high. Any that it didn't find in the gap (1) count as at its edge. The tests of the method as it's run here weren't blind: the calculation, and our rules for which values count, were refined after results on those cases had been seen, though nothing was fitted to them. With earlier builds and no larger supercell, a blind test passed our mark on 28 levels of Ti to Cu, nearly all in tetrahedral semiconductors, whose depths were 0.18 eV from measured ones on average (21% of the mean depth), though both in gaps of over 3.5 eV were 0.8 eV too high. Formation energies were checked only for 8 interstitial 3d metals in Si, and were 0.43 eV (16%) from measured ones on average, and mostly too low.", "formation_energies": "They are VASP's, all lowered by 0.03 eV, which is our DFT code's difference from it on single points at a charge of 0, each with its own elements. That is because VASP's PAW files here are lighter."}, "values": {"host_band_gap_in_HSE06_eV": 2.38, "stable_charges": [1, 0, -1, -3], "further_charges_may_be_stable": true, "transition_levels": [{"charges": "+1/0", "above_valence_band_eV": 0.42, "below_conduction_band_eV": 1.95}, {"charges": "0/-1", "above_valence_band_eV": 1.33, "below_conduction_band_eV": 1.04}, {"charges": "-1/-3", "above_valence_band_eV": 2.24, "below_conduction_band_eV": 0.13}], "formation_energy_with_fermi_level_at_valence_band_top_eV": {"+1": 0.43, "0": 0.85, "-1": 2.19, "-2": 4.53, "-3": 6.67, "-5": 12.13}, "formation_energy_with_fermi_level_in_mid_gap_eV": 0.85, "growth_for_these_energies": {"favours_the_defect": "most", "chemical_potentials_from_elements_at_0_K_eV": {"V": -2.57, "Ge": -0.89}, "in_equilibrium_with": ["solid V₂Se₉ from the Materials Project", "solid V₅Se₈ from the Materials Project"]}, "unpaired_electrons": {"+1": 0, "0": 1, "-1": 2, "-3": 2}}, "bader_charges": {"method": "Bader's partition of r²SCAN+rVV10's density in our DFT code, on VASP's structures and spins, in units of e. They are usually much smaller than formal charges.", "by_the_cell's_charge": {"+1": {"guest": 1.45, "atom_that_it_replaces": 1.01, "nearest_neighbours": [{"element": "Se", "count": 4, "mean_charge": -0.54, "in_the_perfect_crystal": -0.5}]}, "0": {"guest": 1.41, "atom_that_it_replaces": 1.01, "nearest_neighbours": [{"element": "Se", "count": 4, "mean_charge": -0.61, "in_the_perfect_crystal": -0.5}]}, "−1": {"guest": 1.36, "atom_that_it_replaces": 1.01, "nearest_neighbours": [{"element": "Se", "count": 4, "mean_charge": -0.69, "in_the_perfect_crystal": -0.5}]}, "−3": {"guest": 1.35, "atom_that_it_replaces": 1.01, "nearest_neighbours": [{"element": "Se", "count": 5, "mean_charge": -0.69, "in_the_perfect_crystal": -0.5}]}}}, "second_code": {"method": "Our DFT code repeated the stable states in r²SCAN+rVV10 as single points on VASP's structures and spins, with its own PAW files and its own energies of the elements. It then searched each for a lower electronic state, with the spin free and the atoms held. The structures, the band edges, any change in a larger supercell and any hydrogen-like estimate are taken from the first calculation, so those aren't checked.", "levels_above_valence_band": {"(+1/0)": {"VASP_eV": 0.42, "dft_eV": 0.4, "difference_as_percent_of_the_gap": -0.9}, "(0/−1)": {"VASP_eV": 1.33, "dft_eV": 1.33, "difference_as_percent_of_the_gap": -0.2}, "(−1/−3)": {"VASP_eV": 2.24, "dft_eV": 2.23, "difference_as_percent_of_the_gap": -0.6}}, "formation_energy_from_the_elements_in_mid_gap": {"VASP_eV": -0.8, "dft_eV": -0.83, "difference_as_percent": -4.1}, "search_by_charge": {"+1": "It found no state more than 0.05 eV lower.", "0": "It found no state more than 0.05 eV lower.", "−1": "It found no state more than 0.05 eV lower.", "−3": "It found no state more than 0.05 eV lower."}}, "g0w0": {"method": "Our DFT code ran G₀W₀ from r²SCAN, without spin–orbit coupling, on the host's own cell, with a k-mesh of 4×4×4, and on the defect's closed shells, with the supercell's 48 sites and one k-point. A closed shell's quasiparticle gives the level with the atoms held, and our own code corrects that for the cell's size, taking its charge as a point. VASP's energy of the relaxation that follows is added where an electron leaves, and subtracted where one arrives. A level that takes several electrons at once is the mean of its steps. These levels weren't converged in the cell's size or checked against measurements, and a d or f level can depend strongly on the functional from which G₀W₀ starts.", "host's_gap_eV": 2.7, "levels": {"(+1/0)": {"r²SCAN+rVV10's_level_as_percent_of_HSE06's_gap": 18, "G₀W₀'s_level_above_its_valence_band_eV": 0.66, "as_percent_of_its_gap": 25, "steps": [{"from_charge": 1, "to_charge": 0, "G₀W₀'s_level_with_the_atoms_held_eV": 0.84, "r²SCAN+rVV10's_relaxation_energy_eV": 0.18}]}}}}, "HSE06": {"method": {"name": "HSE06 supercell at one k-point, with the atoms relaxed from where r²SCAN+rVV10 left them after a search in PBEsol, and corrected for its size, with r²SCAN+rVV10's changes of energy in a larger supercell of 96 atoms", "program": "Our DFT code, after the semilocal runs in VASP 6.6.1, with our own scripts for the search, the relaxations and the size correction", "known_error": "As it's run here, against 45 measured levels of 3d metals on a site (19 in Si or Ge), this method was 0.18 eV off on average, or 16% of the gap (101% at worst), where guessing mid-gap is 24% off. Any that it didn't find in the gap (7) count as at its edge. That missed our pass mark, since it often mistook the change from one guest to another. As it's run here, 30 levels of 3d metals were 0.18 eV from measured ones on average, or 21% of their mean depth. Any that it didn't find in the gap (5) count as at its edge. The tests of the method as it's run here weren't blind: the calculation, and our rules for which values count, were refined after results on those cases had been seen, though nothing was fitted to them."}, "values": {"host_band_gap_eV": 2.44, "stable_charges": [1, 0, -1, -3], "further_charges_may_be_stable": true, "transition_levels": [{"charges": "+1/0", "above_valence_band_eV": 0.06, "below_conduction_band_eV": 2.38}, {"charges": "0/-1", "above_valence_band_eV": 1.05, "below_conduction_band_eV": 1.39}, {"charges": "-1/-3", "above_valence_band_eV": 2.36, "below_conduction_band_eV": 0.09}], "capture_of_a_carrier": {"charge_before": 0, "captures": "electron", "zero_phonon_line_eV": 1.39, "relaxation_energy_eV": 0.35, "mean_phonon_energy_meV": 27, "huang_rhys_factor": 13.1, "classical_barrier_to_nonradiative_capture_eV": 0.78, "emission_peak_if_radiative_eV": 1.04, "emission_width_at_300_K_eV": 0.33}}}, "DD-RSH-CAM": {"method": {"name": "DD-RSH-CAM supercell at one k-point, with the atoms relaxed from where r²SCAN+rVV10 left them after a search in PBEsol, and corrected for its size, with r²SCAN+rVV10's changes of energy in a larger supercell of 96 atoms", "program": "Our DFT code, after the semilocal runs in VASP 6.6.1, with our own scripts for the search, the relaxations and the size correction", "known_error": "As it's run here, against 42 measured levels of 3d metals on a site (19 in Si or Ge), this method was 0.23 eV off on average, or 19% of the gap (89% at worst), where guessing mid-gap is 24% off. Any that it didn't find in the gap (7) count as at its edge. That missed our pass mark, since it often mistook the change from one guest to another. It gave no value for 3 more. As it's run here, 27 levels of 3d metals were 0.44 eV from measured ones on average, or 51% of their mean depth. We count that as a miss. Any that it didn't find in the gap (7) count as at its edge. It gave no value for 3 more, which may be the harder ones. The tests of the method as it's run here weren't blind: the calculation, and our rules for which values count, were refined after results on those cases had been seen, though nothing was fitted to them."}, "values": {"host_band_gap_eV": 2.85, "stable_charges": [0, -1, -2, -3], "further_charges_may_be_stable": true, "transition_levels": [{"charges": "0/-1", "above_valence_band_eV": 0.61, "below_conduction_band_eV": 2.24}, {"charges": "-1/-2", "above_valence_band_eV": 2.54, "below_conduction_band_eV": 0.31}, {"charges": "-2/-3", "above_valence_band_eV": 2.75, "below_conduction_band_eV": 0.1}], "capture_of_a_carrier": {"charge_before": 0, "captures": "electron", "zero_phonon_line_eV": 2.24, "relaxation_energy_eV": 0.41, "mean_phonon_energy_meV": 28, "huang_rhys_factor": 14.7, "classical_barrier_to_nonradiative_capture_eV": 2.07, "emission_peak_if_radiative_eV": 1.83, "emission_width_at_300_K_eV": 0.36}}}}, "formation_energy_from_the_elements_in_mid_gap": {"about": "The guest comes from its element at 0 K, and any atom that it replaces returns to its own, so no compound limits their chemical potentials. The Fermi level is in the middle of HSE06's gap, and each method has its own lowest charge there. The elements have r²SCAN's structures and magnetic orders in each method, but for weak moments and moves worth under 0.05 eV, and any change that r²SCAN found in a larger supercell is added in each. Unless it's noted otherwise, the r²SCAN and rev-vdW-DF2 values are VASP's, shifted by our DFT code's difference from it on single points in r²SCAN. The HSE06 value comes from the same code and supercells as its levels, with no dispersion forces. The rev-vdW-DF2 value comes from single points in VASP on r²SCAN's structures and spins, at each charge within 0.5 eV of the lowest in r²SCAN. HSE06's and rev-vdW-DF2's formation energies haven't been checked against measurements. The charge in mid-gap is 0 in r²SCAN+rVV10, −1 in HSE06, 0 in rev-vdW-DF2. HSE06's value rests on elemental V, and a hybrid is poorly suited to a metal with partly filled d bands.", "r²SCAN+rVV10": {"program": "VASP, shifted towards our DFT code", "charge": 0, "energy_eV": -0.83}, "HSE06": {"program": "our DFT code", "charge": -1, "energy_eV": -1.21, "by_charge_with_fermi_level_at_valence_band_top_eV": {"+1": -1.1, "0": -1.04, "−1": 0.02, "−3": 4.73}}, "rev-vdW-DF2": {"program": "VASP, shifted towards our DFT code", "charge": 0, "energy_eV": -0.55}, "agreement": {"on_the_sign": "they agree", "spread_eV": 0.66, "spread_as_percent_of_the_mean_size": 76}}, "explaining_quantities": {"about": "These are for the first supercell, and the charges that came out stable, except those whose energy is only an estimate. Each functional relaxes from the last one's structure, and stops once it's predicted to gain under 8 meV more (16 in r²SCAN, after its first step), so distances may be a few hundredths of an Å off its own minimum, or still the last one's. One k-point can split bonds that should be equal, by as much as 6% for a soft centre in a narrow gap, and so a splitting of that size doesn't show a real distortion. A guest's move off its site may be false too. Orbitals are Kohn–Sham ones at the supercell's one k-point, which misses the band edges, and count from that functional's own valence-band top with no correction for the cell's charge, so they aren't transition levels. The nearest atoms needn't all be bonded.", "host_band_edges_on_r²SCAN+rVV10's_structure_with_the_mean_potentials_aligned": {"r²SCAN+rVV10": {"valence_band_top_eV": 0.0, "conduction_band_bottom_eV": 1.8}, "HSE06": {"valence_band_top_eV": -0.28, "conduction_band_bottom_eV": 2.09}}, "host_static_permittivity_in_r²SCAN_principal_values": [9.4, 9.4, 10.5], "r²SCAN+rVV10": {"moments_and_shares": "within VASP's atomic spheres", "nearest_atoms_of_the_replaced_atom_Å": {"Se": [2.37, 2.37, 2.37, 2.37]}, "by_charge": {"+1": {"nearest_atoms_Å": {"Se": [2.29, 2.3, 2.3, 2.3]}, "guest_off_its_site_Å": 0.03, "largest_move_of_a_host_atom_Å": 0.1, "the_cell's_moment_μB": 0, "highest_filled_orbital": {"eV": -0.2, "percent_on_the_guest": 1}, "lowest_empty_orbital": {"eV": 0.59, "percent_on_the_guest": 65}}, "0": {"nearest_atoms_Å": {"Se": [2.33, 2.33, 2.33, 2.33]}, "guest_off_its_site_Å": 0.02, "largest_move_of_a_host_atom_Å": 0.06, "the_cell's_moment_μB": 1, "moment_on_the_guest_μB": 1.12, "highest_filled_orbital": {"eV": 0.18, "percent_on_the_guest": 55}, "lowest_empty_orbital": {"eV": 1.07, "percent_on_the_guest": 70}}, "-1": {"nearest_atoms_Å": {"Se": [2.4, 2.4, 2.41, 2.41]}, "guest_off_its_site_Å": 0.01, "largest_move_of_a_host_atom_Å": 0.09, "the_cell's_moment_μB": 2, "moment_on_the_guest_μB": 1.81, "highest_filled_orbital": {"eV": 0.83, "percent_on_the_guest": 64}, "lowest_empty_orbital": {"eV": 1.97, "percent_on_the_guest": 46}}, "-3": {"nearest_atoms_Å": {"Se": [2.42, 2.48, 2.49, 2.5, 2.56]}, "guest_off_its_site_Å": 0.52, "largest_move_of_a_host_atom_Å": 1.23, "the_cell's_moment_μB": 2, "moment_on_the_guest_μB": 1.81, "highest_filled_orbital": {"eV": 0.92, "percent_on_the_guest": 59}, "lowest_empty_orbital": {"eV": 1.8, "percent_on_the_guest": 67}}}}, "HSE06": {"moments_and_shares": "Hirshfeld's and Voronoi's, in our DFT code", "nearest_atoms_of_the_replaced_atom_Å": {"Se": [2.36, 2.36, 2.36, 2.36]}, "by_charge": {"+1": {"nearest_atoms_Å": {"Se": [2.27, 2.27, 2.28, 2.28]}, "guest_off_its_site_Å": 0.02, "largest_move_of_a_host_atom_Å": 0.1, "the_cell's_moment_μB": 0, "highest_filled_orbital": {"eV": -0.24, "percent_on_the_guest": 1}, "lowest_empty_orbital": {"eV": 1.17, "percent_on_the_guest": 54}}, "0": {"nearest_atoms_Å": {"Se": [2.32, 2.32, 2.33, 2.33]}, "guest_off_its_site_Å": 0.01, "largest_move_of_a_host_atom_Å": 0.05, "the_cell's_moment_μB": 1, "moment_on_the_guest_μB": 1.2, "highest_filled_orbital": {"eV": -0.14, "percent_on_the_guest": 9}, "lowest_empty_orbital": {"eV": 1.77, "percent_on_the_guest": 57}}, "-1": {"nearest_atoms_Å": {"Se": [2.41, 2.42, 2.42, 2.42]}, "guest_off_its_site_Å": 0.01, "largest_move_of_a_host_atom_Å": 0.11, "the_cell's_moment_μB": 2, "moment_on_the_guest_μB": 1.92, "highest_filled_orbital": {"eV": 0.37, "percent_on_the_guest": 25}, "lowest_empty_orbital": {"eV": 2.66, "percent_on_the_guest": 31}}, "-3": {"nearest_atoms_Å": {"Se": [2.44, 2.48, 2.48, 2.5, 2.56]}, "guest_off_its_site_Å": 0.52, "largest_move_of_a_host_atom_Å": 1.25, "the_cell's_moment_μB": 2, "moment_on_the_guest_μB": 1.91, "highest_filled_orbital": {"eV": 0.64, "percent_on_the_guest": 17}, "lowest_empty_orbital": {"eV": 2.66, "percent_on_the_guest": 40}}}}, "DD-RSH-CAM": {"moments_and_shares": "Hirshfeld's and Voronoi's, in our DFT code", "nearest_atoms_of_the_replaced_atom_Å": {"Se": [2.36, 2.36, 2.36, 2.36]}, "by_charge": {"0": {"nearest_atoms_Å": {"Se": [2.33, 2.33, 2.33, 2.33]}, "guest_off_its_site_Å": 0.01, "largest_move_of_a_host_atom_Å": 0.05, "the_cell's_moment_μB": 1, "moment_on_the_guest_μB": 1.42, "highest_filled_orbital": {"eV": -0.19, "percent_on_the_guest": 1}, "lowest_empty_orbital": {"eV": 2.16, "percent_on_the_guest": 57}}, "-1": {"nearest_atoms_Å": {"Se": [2.43, 2.43, 2.43, 2.43]}, "guest_off_its_site_Å": 0.01, "largest_move_of_a_host_atom_Å": 0.11, "the_cell's_moment_μB": 2, "moment_on_the_guest_μB": 1.97, "highest_filled_orbital": {"eV": 0.1, "percent_on_the_guest": 6}, "lowest_empty_orbital": {"eV": 3.15, "percent_on_the_guest": 18}}, "-2": {"nearest_atoms_Å": {"Se": [2.54, 2.54, 2.54, 2.55]}, "guest_off_its_site_Å": 0.26, "largest_move_of_a_host_atom_Å": 0.38, "the_cell's_moment_μB": 3, "moment_on_the_guest_μB": 2.73, "highest_filled_orbital": {"eV": 0.8, "percent_on_the_guest": 34}, "lowest_empty_orbital": {"eV": 3.24, "percent_on_the_guest": 1}}, "-3": {"nearest_atoms_Å": {"Se": [2.48, 2.49, 2.52, 2.53, 2.57]}, "guest_off_its_site_Å": 0.51, "largest_move_of_a_host_atom_Å": 1.23, "the_cell's_moment_μB": 2, "moment_on_the_guest_μB": 1.97, "highest_filled_orbital": {"eV": 0.69, "percent_on_the_guest": 3}, "lowest_empty_orbital": {"eV": 3.15, "percent_on_the_guest": 2}}}}}, "structure": {"host": {"relaxed_in": "r²SCAN+rVV10", "relaxed_by": "our DFT code", "cell": {"a": 5.793, "c": 9.642}, "sites": [["Ge", "4a", 0, 0, 0], ["Se", "8d", 0.2477, 0.25, 0.125]], "starting_structure": "a calculated one from the Materials Project"}, "defect_in_r²SCAN+rVV10": {"supercell_vectors_Å": [[-11.586, 0.0, 0.0], [0.0, -11.586, 0.0], [-5.793, -5.793, 9.642]], "the_16_nearest_atoms_from_the_guest_by_charge_Å": {"+1": [["Se", 1.45, -1.35, -1.16], ["Se", 1.37, 1.46, 1.14], ["Se", -1.41, 1.4, -1.16], ["Se", -1.4, -1.41, 1.17], ["Ge", 0.02, -2.92, 2.42], ["Ge", -2.93, 0.0, -2.44], ["Ge", -0.04, 2.94, 2.44], ["Ge", 2.93, 0.06, -2.46], ["Se", 1.44, -1.44, 3.61], ["Se", -1.46, -1.41, -3.63], ["Se", -1.45, 1.47, 3.63], ["Se", 1.44, 1.46, -3.65], ["Se", 1.44, -4.31, 1.17], ["Se", -4.33, -1.42, -1.18], ["Se", 4.34, -1.42, 1.2], ["Se", -1.44, -4.33, -1.22]], "0": [["Se", -1.42, 1.41, -1.19], ["Se", 1.39, 1.42, 1.22], ["Se", 1.43, -1.38, -1.22], ["Se", -1.41, -1.43, 1.2], ["Ge", 0.0, -2.92, 2.4], ["Ge", -2.93, 0.02, -2.41], ["Ge", 2.94, 0.02, -2.41], ["Ge", 0.0, 2.93, 2.42], ["Se", -1.48, -1.43, -3.6], ["Se", 1.45, -1.47, 3.6], ["Se", 1.48, 1.46, -3.61], ["Se", -1.44, 1.49, 3.63], ["Se", -4.35, -1.42, -1.18], ["Se", 1.45, -4.34, 1.18], ["Se", -1.43, -4.34, -1.22], ["Se", 4.35, -1.43, 1.22]], "-1": [["Se", -1.5, 1.48, -1.14], ["Se", -1.48, -1.5, 1.15], ["Se", 1.46, 1.52, 1.15], ["Se", 1.52, -1.46, -1.16], ["Ge", -0.08, -2.9, 2.39], ["Ge", -2.9, 0.09, -2.39], ["Ge", 2.91, -0.05, -2.39], ["Ge", 0.06, 2.92, 2.39], ["Se", 1.43, -1.46, 3.54], ["Se", -1.47, -1.42, -3.56], ["Se", 1.46, 1.44, -3.56], ["Se", -1.43, 1.47, 3.58], ["Se", 1.41, -4.35, 1.22], ["Se", 4.35, -1.43, 1.21], ["Se", -1.45, -4.35, -1.22], ["Se", -4.36, -1.41, -1.24]], "-3": [["Se", 1.2, 1.46, 1.51], ["Se", 1.64, -1.85, -0.22], ["Se", 0.62, 0.78, -2.29], ["Se", -1.53, -1.38, 1.42], ["Se", -2.07, 1.42, -0.5], ["Ge", 2.57, -0.42, -1.78], ["Ge", -3.18, 0.04, -1.96], ["Se", -1.7, -1.44, -3.16], ["Ge", -0.21, 2.82, 2.75], ["Ge", -0.36, -2.89, 2.75], ["Se", 4.07, 1.25, -0.88], ["Se", 1.27, -1.5, 3.89], ["Se", -1.71, 1.38, 3.92], ["Se", 1.26, 4.35, -0.88], ["Se", -1.65, -4.38, -0.8], ["Se", 4.25, -1.45, 1.76]]}}}, "notes": {"on all the methods": ["Charges from +1 to −5 were calculated, in a supercell of 48 atoms whose images lie 11.6 Å apart. There, at one mean-value k-point, away from Γ, VASP relaxed 95 defect structures with PBEsol, and then, with r²SCAN+rVV10, the best at each charge that the defect held. A relaxation stops, often at its first step in the second functional, once it is predicted to gain under 4 meV more in the first or 8 meV in the second (16 after its first step), and that gain is counted. One that runs out of steps may have up to 50 meV left. The size correction (after Kumagai and Oba) uses a static permittivity of 9.4 to 10.5 by axis. Of the structures in PBEsol, 48 began from random distortions, at charges of +1, 0, −1, −2, −3 and −4, and eight of these came to no usable end. Where PBEsol left other forms near the best there, the lowest few were relaxed in r²SCAN+rVV10 too. Last, four in PBEsol began from the best structure of a nearby charge. That stage, with its finds carried to nearby charges, lowered the first supercell's own state by 0.10 eV at −3 and 0.22 eV at −5. Since the first supercell's size can decide between close structures, three more of them, at a charge of −3, were relaxed in r²SCAN+rVV10 in a larger one too. No clearly lower state came of that. Afterwards the best structure was relaxed again in r²SCAN+rVV10 with another net moment: 3 μB at −2 and 2 μB at −5. Such starting structures were picked by the spins that a hybrid or a second code had found in a first pass, by close d orbitals, or by the next charge's new spin. That gave a lower state, in the first supercell by 0.37 eV at −5 (from 0 to 2 μB).", "Only the nearest neighbours are listed, so longer bonds may be left out.", "Every value leaves out spin–orbit coupling, which in r²SCAN+rVV10 narrows the host's gap by 0.06 eV (4%).", "The host was relaxed with its symmetry kept. On a coarser k-mesh that both codes took, VASP's gap with the supercell's PAW files differs from our DFT code's in HSE06 by +0.000 eV (+0.0%), and in DD-RSH-CAM by −0.019 eV (−0.7%).", "DD-RSH-CAM's share of exact exchange comes from the electronic permittivity in r²SCAN, and wasn't made self-consistent. Fitted to the screening in the random-phase approximation on r²SCAN's bands, its inverse range is 1.19 Å⁻¹.", "The search can still miss a lower structure. In 91 settled defects of a random sample, twelve further random starting structures at each charge that they held lowered the least energy at some Fermi level by over 0.1 eV in 11, in r²SCAN's first supercell. The median of those falls was 0.4 eV (17% of the gap), and the largest 1.9 eV. Counting unstable charges too, 27 of 424 states fell by over 0.1 eV. This record's values include no such further random structures.", "At a charge of −3 and −5, the stage with random starts replaced the search's earlier state, for a gain of under 0.5 eV. That earlier state may not have gone on to any larger supercell or hybrid, where it could be the lower. ", "To scale any error here, 0.1 eV is 4.2% of this crystal's gap in HSE06. The tests and other runs of ours that the methods' notes cite mostly used earlier builds of the programs."], "on r²SCAN+rVV10": ["Aligned by the mean electrostatic potential, HSE06's valence-band top lies 0.28 eV below r²SCAN+rVV10's, and its conduction-band bottom 0.29 eV above r²SCAN+rVV10's, whose gap is 1.80 eV with the supercell's settings. Unless it is said below, a deep level stays put while those edges move, so its depth changes by that edge's shift.", "With r²SCAN+rVV10, VASP also relaxed the states that are stable or nearly so in a larger supercell, of 96 atoms whose images lie 15.1 Å apart, and corrected them likewise. That changed their energies by −0.02 eV at +1, −0.02 eV at 0, −0.01 eV at −1, −0.01 eV at −2 and +0.09 eV at −3. The results include those changes, while the structures and the relaxation that follows a capture are the first cell's. Any other charge takes the change of the nearest one that was repeated. Counting from the valence-band top, the first cell alone gave (+1/0) at 0.43 eV; (0/−1) at 1.32 eV; (−1/−3) at 2.19 eV.", "The level (−1/−3) takes more than one electron at once (negative U), and there the charge −2 lies 0.11 eV higher.", "At a charge of +1, it has 4 Se at 2.30 Å, where Ge had 4 Se at 2.37 Å. At a charge of 0, with one unpaired electron and 75% of the atoms' spin on one V, it has 4 Se at 2.33 Å, where Ge had 4 Se at 2.37 Å. At a charge of −1, with two unpaired electrons and 87% of the atoms' spin on one V, it has 4 Se at 2.40 Å, where Ge had 4 Se at 2.37 Å. At a charge of −3, with two unpaired electrons and 84% of the atoms' spin on one V, it has 5 Se at 2.42 to 2.56 Å, where Ge had 4 Se at 2.37 Å, and lies 0.5 Å off the site, and one Se atom has moved 1.2 Å towards the defect's site.", "Of that relaxation, 0.07 eV is the correction for the cell's size, mostly for the ions' polarisation beyond it. The motion and its forces are only those within the cell. By the forces that set off that motion, the phonons' mean energy is 24 meV, and so the Huang–Rhys factor is 11. That makes the band 0.18 eV wide at half its height in the cold, and 0.28 eV at 300 K. The two states' parabolas cross 1.1 eV up, which is the classical barrier to capture without light. Any error in HSE06's gap passes into these energies. Stiff modes rule the phonons' mean energy, so the Huang–Rhys factor is a lower bound. This isn't the light of a transition within V's own d or f shells, which wasn't calculated. In our tests of an earlier version of this method in GaN, emission peaks were 0.15 to 0.9 eV too low, or 4 to 26% of its gap.", "At a charge of −5 at least one starting structure didn't settle, or moved atoms too far out for this cell, and is left out. Where V has a partly filled d or f shell, its levels are less sure, since r²SCAN misplaces such a shell. At a charge of −4 the search's last stage found a form 0.3 eV lower in PBEsol. It isn't counted, since it moved atoms too far out for this cell, may have distorted the crystal as a whole, or didn't settle in r²SCAN+rVV10, so such a state isn't ruled out, and the energy and levels at that charge may be off by as much. That near the conduction-band bottom, and at so high a charge, (−1/−3) may not lie in the gap at all, given the error of the correction for the cell's size.", "These numbers aren't settled, and are only for information. With the Fermi level at the valence-band top, the formation energy came out at 9.47 eV at a charge of −4.", "With the Fermi level less than 0.19 eV below the conduction-band bottom its energy is below zero, so it would form until it had pushed the Fermi level back.", "At a charge of −5, where it isn't stable, the last carriers may be the band's own, which only so small a cell holds near the defect. The size correction reaches 3.2 eV in the first supercell, so the energy at a charge of −5 is less sure. The level (−1/−3) lies inside r²SCAN's own conduction band, and would leave the gap if it moved with that edge to HSE06's.", "The chemical potentials rest on energies at 0 K in r²SCAN+rVV10, by our DFT code, of the elements, the host and any competing phases, each relaxed within its symmetry and searched for lower magnetic states in small cells. Those phases were picked from lists of known and predicted crystals by earlier calculations and learned potentials' estimates, so one may have been missed. Unmeasured cells that seem to be only the host with a little of the guest weren't counted.", "The potentials depend on a compound of which our lists have no measured structure. If it isn't really so stable, the defect would usually cost less."], "on HSE06": ["Our DFT code then relaxed the perfect cell and eleven of the defect's structures in HSE06, on the same lattice but without dispersion forces. The perfect cell's atoms moved by up to 0.02 Å, which gained 0.05 eV, and the defect's structures were given the same moves beforehand. The valence-band top and the gap of 2.44 eV are HSE06's by our DFT code for the crystal's own cell, whose atoms were relaxed likewise, but on a k-mesh and with its symmetry kept. That widened the gap by 0.07 eV.", "At each structure's end our DFT code searched for a lower electronic state, with the net spin free. The atoms were held in that search, so it can miss a state that is lower only once they have moved. For the states that count it found none more than 0.03 eV lower.", "With r²SCAN+rVV10, VASP also relaxed the states that are stable or nearly so in a larger supercell, of 96 atoms whose images lie 15.1 Å apart, and corrected them likewise. That changed their energies by −0.02 eV at +1, −0.02 eV at 0, −0.01 eV at −1, −0.01 eV at −2 and +0.09 eV at −3. HSE06 wasn't run in that cell, and its energies at those charges are given the same changes. Any other charge takes the change of the nearest one that was repeated.", "As the Fermi level rises through the gap, the defect's charge goes from +1 to 0, then −1, then −3. (+1/0) lies 0.06 eV above the valence-band top and 2.38 eV below the conduction-band bottom. (0/−1) lies 1.05 eV above the valence-band top and 1.39 eV below the conduction-band bottom. (−1/−3) lies 2.36 eV above the valence-band top and 0.09 eV below the conduction-band bottom. It takes more than one electron at once (negative U), and there the charge −2 lies 0.19 eV higher.", "At a charge of +1, it has 4 Se at 2.28 Å, where Ge had 4 Se at 2.36 Å. At a charge of 0, with one unpaired electron and 78% of the atoms' spin on one V, it has 4 Se at 2.33 Å, where Ge had 4 Se at 2.36 Å. At a charge of −1, with two unpaired electrons and 94% of the atoms' spin on one V, it has 4 Se at 2.42 Å, where Ge had 4 Se at 2.36 Å. At a charge of −3, with two unpaired electrons and 88% of the atoms' spin on one V, it has 5 Se at 2.44 to 2.56 Å, where Ge had 4 Se at 2.36 Å, and lies 0.5 Å off the site, and one Se atom has moved 1.2 Å towards the defect's site.", "The defect's own relaxation in HSE06 gained 0.02 eV at +1, 0.01 eV at 0, 0.02 eV at −1, 0.05 eV at −2, 0.03 eV at −3, 0.02 eV at −4 and 0.08 eV at −5.", "At a charge of 0 the defect can capture an electron from the conduction-band bottom, which frees 1.39 eV. The atoms then move, by 3.4 amu^½ Å in mass-weighted distance, and give 0.35 eV to phonons, so the emission peaks at 1.04 eV. Of that relaxation, 0.08 eV is the correction for the cell's size, mostly for the ions' polarisation beyond it. The motion and its forces are only those within the cell. By the forces that set off that motion, the phonons' mean energy is 27 meV, and so the Huang–Rhys factor is 13. That makes the band 0.23 eV wide at half its height in the cold, and 0.33 eV at 300 K. The two states' parabolas cross 0.78 eV up, which is the classical barrier to capture without light. Any error in HSE06's gap passes into these energies. Stiff modes rule the phonons' mean energy, so the Huang–Rhys factor is a lower bound. This isn't the light of a transition within V's own d or f shells, which wasn't calculated. This hybrid's light, as it's calculated here, wasn't checked against measurement.", "At a charge of −5 at least one starting structure didn't settle, or moved atoms too far out for this cell, and is left out. Where V has a partly filled d or f shell, its levels are less sure, since its starting structures and spins come from semilocal functionals, and a hybrid too can misplace such a shell. At a charge of −4 the search's last stage found a form 0.3 eV lower in PBEsol. It isn't counted, since it moved atoms too far out for this cell, may have distorted the crystal as a whole, or didn't settle in r²SCAN+rVV10, so such a state isn't ruled out, and the energy and levels at that charge may be off by as much. That near the conduction-band bottom, and at so high a charge, (−1/−3) may not lie in the gap at all, given the error of the correction for the cell's size.", "The level (+1/0) lies so near the valence-band top that the charge +1 may not be stable. HSE06 often makes so wide a gap too narrow, by a few tenths of an eV or, in the widest, by over 2 eV, so levels may lie further from one edge or both than is given, and one just inside the true gap may be missed."], "on DD-RSH-CAM": ["Our DFT code then relaxed the perfect cell and eleven of the defect's structures in DD-RSH-CAM, on the same lattice but without dispersion forces. The perfect cell's atoms moved by up to 0.02 Å, which gained 0.07 eV, and the defect's structures were given the same moves beforehand. The valence-band top and the gap of 2.85 eV are DD-RSH-CAM's by our DFT code for the crystal's own cell, whose atoms were relaxed likewise, but on a k-mesh and with its symmetry kept. That widened the gap by 0.09 eV. DD-RSH-CAM's share of exact exchange falls from 100% at short range to 14% at long range, which is the inverse of the crystal's electronic permittivity, and is half way between at 0.4 Å.", "At each structure's end our DFT code searched for a lower electronic state, with the net spin free. The atoms were held in that search, so it can miss a state that is lower only once they have moved. For the states that count it found none more than 0.03 eV lower.", "With r²SCAN+rVV10, VASP also relaxed the states that are stable or nearly so in a larger supercell, of 96 atoms whose images lie 15.1 Å apart, and corrected them likewise. That changed their energies by −0.02 eV at +1, −0.02 eV at 0, −0.01 eV at −1, −0.01 eV at −2 and +0.09 eV at −3. DD-RSH-CAM wasn't run in that cell, and its energies at those charges are given the same changes. Any other charge takes the change of the nearest one that was repeated.", "As the Fermi level rises through the gap, the defect's charge goes from 0 to −1, then −2, then −3. (0/−1) lies 0.61 eV above the valence-band top and 2.24 eV below the conduction-band bottom. (−1/−2) lies 2.54 eV above the valence-band top and 0.31 eV below the conduction-band bottom. (−2/−3) lies 2.75 eV above the valence-band top and 0.10 eV below the conduction-band bottom. No positive state was found to be stable in the gap (though the crossing (+1/0) lies only 0.25 eV inside the valence band).", "That puts (+1/0) 1.95 eV, (0/−1) 1.04 eV and (−1/−3) 0.13 eV below HSE06's conduction-band bottom.", "At a charge of 0, with one unpaired electron and 75% of the atoms' spin on one V, it has 4 Se at 2.33 Å, where Ge had 4 Se at 2.36 Å. At a charge of −1, with two unpaired electrons and 96% of the atoms' spin on one V, it has 4 Se at 2.43 Å, where Ge had 4 Se at 2.36 Å. At a charge of −2, with three unpaired electrons and 91% of the atoms' spin on one V, it has 4 Se at 2.54 Å, where Ge had 4 Se at 2.36 Å, and lies 0.3 Å off the site. At a charge of −3, with two unpaired electrons and 92% of the atoms' spin on one V, it has 5 Se at 2.48 to 2.57 Å, where Ge had 4 Se at 2.36 Å, and lies 0.5 Å off the site, and one Se atom has moved 1.2 Å towards the defect's site.", "The defect's own relaxation in DD-RSH-CAM gained 0.02 eV at +1, 0.01 eV at 0, 0.04 eV at −1, 0.15 eV at −2, 0.05 eV at −3, 0.05 eV at −4 and 0.10 eV at −5.", "At a charge of 0 the defect can capture an electron from the conduction-band bottom, which frees 2.24 eV. The atoms then move, by 3.6 amu^½ Å in mass-weighted distance, and give 0.41 eV to phonons, so the emission peaks at 1.83 eV. Of that relaxation, 0.08 eV is the correction for the cell's size, mostly for the ions' polarisation beyond it. The motion and its forces are only those within the cell. By the forces that set off that motion, the phonons' mean energy is 28 meV, and so the Huang–Rhys factor is 15. That makes the band 0.25 eV wide at half its height in the cold, and 0.36 eV at 300 K. The two states' parabolas cross 2.1 eV up, which is the classical barrier to capture without light. Any error in DD-RSH-CAM's gap passes into these energies. Stiff modes rule the phonons' mean energy, so the Huang–Rhys factor is a lower bound. This isn't the light of a transition within V's own d or f shells, which wasn't calculated. This hybrid's light, as it's calculated here, wasn't checked against measurement.", "At a charge of −5 at least one starting structure didn't settle, or moved atoms too far out for this cell, and is left out. Where V has a partly filled d or f shell, its levels are less sure, since its starting structures and spins come from semilocal functionals, and a hybrid too can misplace such a shell. At a charge of −4 the search's last stage found a form 0.3 eV lower in PBEsol. It isn't counted, since it moved atoms too far out for this cell, may have distorted the crystal as a whole, or didn't settle in r²SCAN+rVV10, so such a state isn't ruled out, and the energy and levels at that charge may be off by as much. That near the conduction-band bottom, and at so high a charge, (−2/−3) may not lie in the gap at all, given the error of the correction for the cell's size.", "The charge −2 is stable by only 0.10 eV, which is within this method's error, so it may not be stable at all."]}, "run_times": ["HSE06 single point, with a search for lower states, in our DFT code, 2 runs (48 atoms): 258 to 447 s each on 8 vCPUs (AMD EPYC, Intel Xeon).", "HSE06 relaxation, with a search for lower states, in our DFT code, 12 runs (48 atoms): 297 to 1,712 s each on 8 vCPUs (AMD EPYC, Intel Xeon).", "HSE06 band edges of the host in our DFT code, 2 runs (6 atoms): 10 to 18 s each on 16 vCPUs (AMD EPYC, Intel Xeon).", "HSE06 relaxation of the host's own cell in our DFT code (6 atoms): 11 s on 8 vCPUs (AMD EPYC).", "DD-RSH-CAM single point, with a search for lower states, in our DFT code, 2 runs (48 atoms): 631 to 763 s each on 8 vCPUs (Intel Xeon).", "DD-RSH-CAM relaxation, with a search for lower states, in our DFT code, 12 runs (48 atoms): 526 to 5,920 s each on 8 vCPUs (AMD EPYC, Intel Xeon).", "DD-RSH-CAM band edges of the host in our DFT code, 2 runs (6 atoms): 14 to 26 s each on 16 vCPUs (AMD EPYC, Intel Xeon).", "DD-RSH-CAM relaxation of the host's own cell in our DFT code (6 atoms): 17 s on 8 vCPUs (AMD EPYC).", "HSE06 single point of a reference in our DFT code, 2 runs (1 to 2 atoms): 14 to 18 s each on 8 vCPUs (AMD EPYC).", "r²SCAN+rVV10 single point, with a search for lower states, in our DFT code, 5 runs (48 atoms): 47 to 137 s each on 8 vCPUs (AMD EPYC, Intel Xeon).", "r²SCAN+rVV10 single point of a reference in our DFT code, 2 runs (1 to 2 atoms): 3 s each on 8 vCPUs (AMD EPYC).", "G₀W₀ of the host in our DFT code (6 atoms): 13 s on 16 vCPUs (AMD EPYC).", "G₀W₀ of a doped supercell in our DFT code (48 atoms): 64 s on 16 vCPUs (AMD EPYC)."]}